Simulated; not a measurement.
{"formula": "V7Ge", "space_group": "Pm-3", "property": "surface energy and work function", "of": {"face": "(1 1 0)", "termination": "half a plane of V, with 2 V at 0.84 Å and VGe at 1.68 Å beneath it as cut"}, "method": {"name": "r²SCAN on a slab", "program": "dft", "known_error": "In our r²SCAN tests, work functions were 0.2 eV too low on average and up to 0.7 (37 faces of 16 crystals), and five elements' mean surface energies within 21% of measurement; compounds' are untested."}, "notes": ["The surface stress is rough: in our test on one face of a metal, it went from 0.8 to 1.9 N/m with the mesh and the thickness.", "The cut leaves half of one plane on each side, and a face that ends in a whole plane can have very different values.", "The cut breaks 56.6 V–V (2.31 to 2.90 Å) and 12.6 V–Ge (2.66 Å) bonds per nm², for the two new faces together.", "The slab is bare and stoichiometric. A learned potential (PET-OMat) chose its cut and starting positions, from which r²SCAN relaxed it. A reconstruction may have been missed, and no other thickness was tried."], "structure": {"cell": {"a": 4.74}, "sites": [["V", "1a", 0, 0, 0], ["V", "6f", 0.2441, 0, 0.5], ["Ge", "1b", 0.5, 0.5, 0.5]], "relaxed_in": "r²SCAN", "starting_structure": "a calculated one, made by putting other elements into a structure from the Materials Project or the Crystallography Open Database and relaxing it with the learned potential PET-OMat", "slab": {"atoms": 64, "thickness_A": 13.4, "surface_cell": {"a": 4.74, "b": 13.41, "gamma": 90.0}}}, "values": {"surface_energy_J_per_m2": 2.89, "work_function_eV": 3.88, "tensile_surface_stress_averaged_over_directions_N_per_m": 1.3, "outer_atoms_move_out_from_slab_middle_A": {"V": -0.17}}, "ground_state": {"method": "r²SCAN", "program": "dft", "energy_above_hull_meV_per_atom": 0, "magnetic_order": "none"}, "notes_on_the_results": {"notes": ["Relaxing forms new V–V bonds of 1.84 Å in place of severed ones.", "Another cut of this face gives 2.91 J/m², as the mean of its two sides.", "Another cut of this face gives 2.81 J/m², as the mean of its two sides."]}, "run_times": {"this_property": ["The learned potential PET-OMat, first guess at the structure, which DFT may not use (8 atoms): 8 s on 4 vCPUs (Intel Xeon).", "The learned potential PET-OMat, screening and relaxations of candidate slabs, 3 runs (at most 112 atoms): from 63 s (1 face) to 3.6 min (9 faces) on 16 vCPUs (AMD EPYC), summing to 5.8 min.", "r²SCAN relaxation in a fixed cell, 2 runs (cell with vacuum, 6 steps): 1.8 min (24 atoms, 64 k-points) and 3.0 min (32 atoms, 36 k-points) on 4 vCPUs (Intel Xeon 6975P-C).", "r²SCAN single point, 2 runs (cell with vacuum): 29 s (24 atoms, 144 k-points) and 30 s (32 atoms, 81 k-points) on 16 vCPUs (AMD EPYC).", "r²SCAN single point, 2 runs (8 atoms): 28 s (2,016 k-points) and 66 s (1,944 k-points) on 4 vCPUs.", "r²SCAN relaxation in a fixed cell, 4 runs (cell with vacuum): from 83 s (32 atoms, 48 k-points, 8 steps) to 2.6 min (32 atoms, 48 k-points, 12 steps) on 16 vCPUs (AMD EPYC), summing to 8.6 min.", "r²SCAN single point, 6 runs: from 30 s (16 atoms, 1,200 k-points) to 1.9 min (64 atoms, 60 k-points, cell with vacuum) on 16 vCPUs (AMD EPYC), summing to 7.6 min.", "r²SCAN single point (8 atoms, 2,160 k-points): 61 s on 4 vCPUs (AMD EPYC).", "Together these used 6.6 vCPU-hours.", "These runs were for 6 cuts of its faces together."]}}